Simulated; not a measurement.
{"formula": "Cu2FeGeS4", "space_group": "I-42m", "property": "dielectric response", "method": {"name": "r²SCAN finite displacements for the vibrations and the Born charges, by forces and Berry phases, and PBEsol+U (U = 3.5 eV on Fe) perturbation theory for the electronic permittivity, at 0 K, in its magnetic order and averaged over that order's domains", "program": "dft", "known_error": "In our tests on magnetic insulators, nearly all with a U, PBEsol's electronic permittivity on its own structures was typically 17% above the measured one (17 crystals, whose mean errors ran from 5 to 40%), and in CrN, where it stood in as it does here, both permittivities were about 35% above those of one measured film."}, "notes": ["The indices and the reflectance, at normal incidence, hold well below the gap and above the vibrations, and the polarisability is by Clausius and Mossotti's relation. A single permittivity is a mean over directions, and the single index and the reflectance follow from the mean electronic permittivity. The principal indices are listed lowest first, and the birefringence is their spread.", "Tensors have x along a and y in the plane of a and b, and a Born tensor is that of the atom at its site's listed position, with a row for each direction of the field.", "The listed frequencies are harmonic, at Γ and transverse, with each degenerate set given once. Stability away from Γ wasn't calculated.", "The static permittivity is for a cell that keeps its shape, so it leaves out any part from a piezoelectric strain.", "The remaining notes are on the crystal's structure and ground state.", "r²SCAN can choose the wrong magnetic order, or give one to a crystal that really has none."], "caution": "Some of these results are doubtful; see the notes after them.", "values": {"static_permittivity": 11.7, "electronic_permittivity": 10.3, "ionic_permittivity": 1.43, "refractive_index": 3.2, "principal_refractive_indices": [3.162, 3.162, 3.279], "birefringence": 0.117, "reflectance_below_the_gap": 0.275, "electronic_polarisability_Å3_per_formula_unit": 26.6, "static_permittivity_tensor": [[11.6, 0, 0], [0, 11.6, 0], [0, 0, 11.8]], "electronic_permittivity_tensor": [[10.0, 0, 0], [0, 10.0, 0], [0, 0, 10.8]], "born_charges_e": [{"site": "Cu", "mean": 0.59, "tensor": [[0.67, -0.13, 0], [0.13, 0.67, 0], [0, 0, 0.43]]}, {"site": "Fe", "mean": 1.58, "tensor": [[1.47, 0, 0], [0, 1.47, 0], [0, 0, 1.8]]}, {"site": "Ge", "mean": 2.77, "tensor": [[2.92, 0, 0], [0, 2.92, 0], [0, 0, 2.47]]}, {"site": "S", "mean": -1.38, "tensor": [[-1.43, -0.59, 0.09], [-0.59, -1.43, 0.09], [0.22, 0.22, -1.28]]}], "infrared_active_frequencies_cm-1": [91, 113, 116, 170, 190, 265, 305, 321, 356, 360], "permittivity_that_each_adds": [0.0, 0.01, 0.01, 0.01, 0.0, 0.4, 0.21, 0.17, 0.46, 0.17], "other_optical_frequencies_cm-1": [92, 291, 294, 320, 329], "highest_polar_longitudinal_frequency_cm-1": 370}, "structure": {"cell": {"a": 5.313, "c": 10.437}, "sites": [["Cu", "4d", 0, 0.5, 0.25], ["Fe", "2a", 0, 0, 0], ["Ge", "2b", 0, 0, 0.5], ["S", "8i", 0.2452, 0.2452, 0.3741]], "relaxed_in": "r²SCAN", "starting_structure": "a measured one from the Crystallography Open Database"}, "ground_state": {"method": "r²SCAN", "program": "dft", "energy_above_hull_meV_per_atom": 0, "magnetic_order": "antiferromagnetic"}, "notes_on_the_results": {"notes": ["Perturbation theory here doesn't take r²SCAN with spin, so the electronic permittivity is PBEsol+U's, on the same structure. HSE06 gave no electronic permittivity. The response to a field didn't converge with the k-points of our usual mesh, and no finer one was run. So PBEsol stood in for HSE06, with a U of 3.5 eV on Fe. In our tests PBEsol+U's value was 8 to 34% above HSE06's in seven magnets, and 81% in one with a narrow gap, so it doesn't compare well with another crystal's in HSE06.", "Of the 1.43 that the ions add to the mean permittivity, 0.46 comes from the vibration at 356 cm⁻¹ (kinetic energy 73% S and 27% Ge), 0.40 from that at 265 cm⁻¹ (76% S and 19% Cu) and 0.21 from that at 305 cm⁻¹ (74% S and 23% Fe). The polar vibrations' mean frequency, weighted by what each adds and taken over inverse squares, is 311 cm⁻¹. That leaves out those under 265 cm⁻¹, which together add only 0.02.", "The lowest optical vibration's kinetic energy is 47% Cu, 25% Fe and 19% S, and the highest one's 70% S and 29% Ge.", "With so narrow a gap the electronic permittivity can be far off.", "For comparison, the crystal was relaxed again and calculated wholly in PBEsol, with a U of 3.5 eV on Fe. Its volume there is 1.1% smaller. That gives a mean electronic permittivity of 10.28 and a static one of 11.8, with the lowest vibration at 85 cm⁻¹. That relaxation, and any run in PBEsol with phonons or Berry phases, count in this record's times, but not in its values.", "The remaining notes are on the crystal's structure and ground state.", "Without a U, the gap in r²SCAN of a compound with moments on an open d shell can be several times too narrow."]}, "run_times": {"this_property": ["r²SCAN finite-difference Γ-point phonons with their ground state (16 atoms, 98 k-points, spin-polarised): 30 min on 16 vCPUs (AMD EPYC).", "r²SCAN single point with Berry-phase polarisation, 25 runs (16 atoms, 7×7×7 k-mesh, spin-polarised): 4.8 to 8.6 min each on 16 vCPUs (AMD EPYC), summing to 3.1 h.", "HSE06 single point (16 atoms, 30 k-points, spin-polarised): 61 s on 16 vCPUs (AMD EPYC).", "HSE06 DFPT permittivity and Born charges with their ground state (16 atoms, 30 k-points, spin-polarised): 55 min on 32 vCPUs (AMD EPYC).", "PBEsol+U single point, 6 runs (16 atoms, spin-polarised): from 10 s (25 k-points, light settings) to 22 s (30 k-points) on 4 vCPUs (AMD EPYC), summing to 92 s.", "PBEsol+U single point, 3 runs (16 atoms, spin-polarised): from 18 s (144 k-points) to 31 s (160 k-points) on 16 vCPUs (AMD EPYC), summing to 71 s.", "PBEsol+U search for the lowest filling of the orbitals, 3 runs (16 atoms, spin-polarised, light settings): from 15 s (12 k-points) to 31 s (15 k-points) on 4 vCPUs (AMD EPYC), summing to 71 s.", "PBEsol+U single point with band energies, 4 runs (16 atoms, 144 k-points, spin-polarised): from 31 s (bands at 20 k-points) to 59 s (bands at 142 k-points) on 16 vCPUs, summing to 2.7 min.", "PBEsol+U DFPT permittivity and Born charges with their ground state (16 atoms, 98 k-points, 840-point k-mesh for the field's response in a reduced basis, spin-polarised): 25 min on 32 vCPUs (Intel Xeon).", "PBEsol+U relaxation (16 atoms, 64 k-points, spin-polarised, 5 steps): 31 s on 16 vCPUs (AMD EPYC).", "PBEsol+U DFPT Γ-point phonons, permittivity and Born charges with their ground state (16 atoms, 100 k-points, spin-polarised): 1.8 h on 16 vCPUs (AMD EPYC).", "Together these used 131 vCPU-hours."]}}